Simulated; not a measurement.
{"property": "capture of carriers at a defect's level", "host": "β-Si₃N₄", "formula": "Si3N4", "space_group": "P6_3/m", "defect": "C on a site of Si", "symbol": "C_Si", "level": "(-1/-2)", "series": ["Capture at the levels of C_Si in β-Si₃N₄", "Capture at the (-1/-2) level of C_Si in β-Si₃N₄, alone and with a neighbouring defect", "Capture at the (-1/-2) level of defects on a site of Si in β-Si₃N₄", "Capture at the (-1/-2) level of C on a cation's site, in several hosts"], "method": "Every value is calculated by DFT, and not measured, in our plane-wave PAW DFT code. Each is under its method's name: the screened hybrid HSE06; DD-r²SCAN, which is r²SCAN with a share of 1/ε∞ = 0.248 of unscreened exact exchange; the middle-range hybrid HISS; or plain r²SCAN, whose gap is too narrow. The cell has 168 sites, on r²SCAN's lattice, with one mean-value k-point and smooth cutoffs centred on 480 eV (HSE06 and HISS) and 510 eV (DD-r²SCAN and r²SCAN). Each charge's start came from a search of many sites, shapes and spins in r²SCAN and HSE06, on an earlier build. HSE06 relaxed those starts. To find two states that a downhill path joins, one charge's structure is then given the other charge and relaxed. Each method relaxed both states at those spins, and followed each along the line through the minima, with closed shells kept unpolarised. Lower electronic states were searched for at both minima's structures, and not at the other points. The points take a looser SCF tolerance than the default, which moved a test's energy by under 0.2 meV. Where the carrier leaves its orbital on the defect, the difference of the two curves is extended as a straight line. Levels have Kumagai and Oba's correction (Phys. Rev. B 89, 195205), and count from that method's own band edges. The ions beyond the cell are added, as a second vibration that a point charge displaces, to the relaxation energies, Huang–Rhys factors, light, barriers and cross-sections. Cross-sections follow Alkauskas, Yan and Van de Walle (Phys. Rev. B 90, 075202), on each method's anharmonic curves. All take HSE06's electron–phonon coupling with the bands within 26 meV of the edge, uncorrected for the cell's charge, and a point charge's Sommerfeld factor at HSE06's harmonic mean mass. That analysis is by our own code. There is no spin–orbit coupling, dispersion term, vibrational entropy or narrowing of the gap by vibrations.", "lab_check": {"result": "This kind missed most of the marks that were set before it was compared with measurements. Only its levels passed. The figures are HSE06's, mostly for Si, Ge and GaN, and no gate oxide or silicon nitride was checked.", "levels": "Passed in HSE06 and DD-r²SCAN, and missed in the other two. 55 of 57 were found, and missed by 0.13 eV on average (10% of the gap), and by up to 0.67. DD-r²SCAN's missed by 0.13, HISS's by 0.18 and r²SCAN's by 0.28. Differences within a host missed by 0.14 eV, which is 90% of their mean size, though those over 0.2 eV had the right sign in 93% of pairs. The only three in oxides (Ga₂O₃ and ZnO) were all about 0.4 eV too shallow (34 to 71% of their depth). HSE06's gaps of GaN and AlN are 8% too narrow, and the other hybrids' 5 to 16% too wide. Oxides' gaps may be further off.", "relaxation_energies": "Missed. 20 were too large by 0.17 eV on average (53% of the measured mean), as an offset and not a factor, and the other hybrids' were larger still. In GaN about 0.07 eV of that comes from how the measured ones are defined. Changes within a host were good to 28%, and those over 0.1 eV had the right sign in 96% of pairs. Ten phonon energies were 37% too low, largely as they leave out the ions beyond the cell.", "light": "Missed. All 16 energies were too low, by 0.45 eV on average (17%; DD-r²SCAN's missed by 12% and HISS's by 11%) and by up to 1.3 in ZnO, though changes over 0.2 eV within a host all had the right sign. Ten widths in GaN were within 11% on average, but their order was unreliable.", "cross_sections": "Missed badly. 30 of 44 got a value. The 16 that release under three times their relaxation energy were off by a median factor of 10, and by up to 10⁵. The other 14 were off by a median factor of about 6,000, and by up to 10¹⁰ or more, nearly all too low, as were all 7 at attractive centres.", "barriers": "Missed. The cross-sections' own had a value for only 11, which missed by 0.02 eV on average, or as much as their size. Of the 16 classical barriers on the curves, 8 were under 0.1 eV, and the rest were 0.12 to 2.3 eV. So a high barrier or a small cross-section here doesn't show that the real capture is slow."}, "known_error": "A random sample, of 69 levels of 25 defects, was repeated in HSE06 in a cell about twice as large, at one k-point. In gaps over 2 eV the levels moved by 0.3% of the gap on average, the relaxation energies by 1.5% of their mean and the barriers by 5% of theirs. In narrower gaps those were 1.3%, 7% and 27%, the last mostly in a few cases. Cross-sections typically moved under twofold, but at worst by over 10⁵ (in Ge). By the later, fuller set of those repeats, about one in nine distances between the minima, and one in seven Huang–Rhys factors, moved by 10% or more. Searching 26 crossings in all coordinates changed their barriers by about 20% of their mean, and lowered 5 by over 0.1 eV. In a small cell, VASP's HSE06 repeated 172 sums of the two relaxation energies to 0.3% of their mean in the wider gaps, and to 0.5% in the narrower. In one more it ended in another electronic state, and was 55% higher. A barrier that rests on an extended curve is rough. Searching 61 defects again, with three times the random moves, found a lower state at 7 of their 183 stable charges (4%).", "definitions": "Q is the mass-weighted distance along the straight line from the higher charge's minimum (x = 0) to the lower's (x = 1). A charge's relaxation energy is its energy at the other's structure above its own minimum. Its phonon energy is from the cell's curvature along Q about that minimum, and its Huang–Rhys factor counts the phonons in its relaxation. A barrier on the curves is the least classical energy at which the two states meet, with the carrier at its band's edge. Tunnelling or a crossing off the line can make a real activation energy far lower, and a repulsive centre's field adds to it. Marcus's is (released − λ)²/4λ, for the mean relaxation energy λ, where the two are within twofold. A capture is inverted if it releases more than the final charge's relaxation energy. Light's energies are vertical ones, between the level and that band's edge. They're given where they lie in the gap and both charges keep the carrier on the defect, and don't show that it glows. A width is at half height, for a Gaussian. It takes one vibration along the line for all those in the cell, and so is narrower than they would give wherever soft and stiff ones both take part. A cross-section is for direct capture by many phonons alone, into one final structure, and is the coefficient over √(3kT/m), with the density-of-states mass. It leaves out capture through excited or hydrogen-like states, other vibrations, Auger capture and light, so a real one can be far larger. The carrier is taken to be in its band, though many oxides trap holes by themselves. A host's atom between the sites, with an empty site beside it, has sometimes just swung aside by about 1 Å, with its bonds whole. A small v is a vacancy.", "notes_with_values_in_HSE06_unless_they_name_another_method": ["Some of these results are doubtful; see the notes after them."], "band_gap_eV": {"HSE06": 5.77, "DD-r²SCAN": 6.95, "HISS": 6.62, "r²SCAN": 4.99}, "level_above_valence_band_eV": {"HSE06": 4.19, "DD-r²SCAN": 4.89, "HISS": 4.83, "r²SCAN": 3.63}, "distance_between_the_minima_u½Å": {"HSE06": 2.3, "DD-r²SCAN": 2.35, "HISS": 2.31, "r²SCAN": 2.36}, "longest_move_of_an_atom_Å": {"HSE06": 0.41, "DD-r²SCAN": 0.42, "HISS": 0.4, "r²SCAN": 0.43}, "part_of_each_relaxation_energy_from_ions_beyond_the_cell_eV": 0.21, "states": [{"charge": -1, "net_spin_μB": 1, "structure_in_HSE06": "One C lies 0.50 Å from a 4-fold site of Si, with 3 N at 1.44 to 1.46 Å.", "relaxation_energy_eV": {"HSE06": 1.96, "DD-r²SCAN": 2.13, "HISS": 2.16, "r²SCAN": 1.96}, "phonon_energy_meV": {"HSE06": 52, "DD-r²SCAN": 54, "HISS": 55, "r²SCAN": 52}, "Huang_Rhys_factor": {"HSE06": 35.0, "DD-r²SCAN": 37.0, "HISS": 37.0, "r²SCAN": 35.0}}, {"charge": -2, "net_spin_μB": 0, "structure_in_HSE06": "One C lies 0.90 Å from a 4-fold site of Si, with 3 N at 1.50 to 1.52 Å and 1 Si at 1.95 Å.", "relaxation_energy_eV": {"HSE06": 1.6, "DD-r²SCAN": 1.77, "HISS": 1.76, "r²SCAN": 1.59}, "phonon_energy_meV": {"HSE06": 77, "DD-r²SCAN": 81, "HISS": 81, "r²SCAN": 77}, "Huang_Rhys_factor": {"HSE06": 20.0, "DD-r²SCAN": 21.0, "HISS": 21.0, "r²SCAN": 19.0}}], "electron_capture": {"reaction": "C_Si(-1) + e⁻ → C_Si(-2)", "centre": "repulsive", "energy_released_eV": {"HSE06": 1.58, "DD-r²SCAN": 2.06, "HISS": 1.79, "r²SCAN": 1.36}, "barrier_on_the_curves_eV": {"HSE06": 0.0, "DD-r²SCAN": 0.04, "HISS": 0.0, "r²SCAN": 0.02}, "Marcus's_barrier_eV": {"HSE06": 0.01, "DD-r²SCAN": 0.0, "HISS": 0.0, "r²SCAN": 0.02}, "emitted_light_eV": {"DD-r²SCAN": 0.29}, "absorbed_light_that_frees_the_carrier_eV": {"HSE06": 3.54, "DD-r²SCAN": 4.19, "HISS": 3.95, "r²SCAN": 3.32}, "direct_multiphonon_cross_section_at_300_K_cm²": {"HSE06": 1.7e-16, "DD-r²SCAN": 6.7e-17, "HISS": 1.5e-16, "r²SCAN": 1.2e-16}, "its_range_among_the_hybrids_in_decades": 0.4, "in_HSE06": {"coupling_eV_per_u½Å": 0.089, "coupling_taken_at": "C_Si(-2)", "Sommerfeld_factor_at_300_K": 0.0019, "coefficient_at_300_K_cm³_per_s": 2.3e-09, "cross_section_cm²": {"150 K": 2.6e-17, "450 K": 3.6e-16}, "its_activation_energy_near_300_K_eV": 0.06}}, "hole_capture": {"reaction": "C_Si(-2) + h⁺ → C_Si(-1)", "centre": "attractive", "energy_released_eV": {"HSE06": 4.19, "DD-r²SCAN": 4.89, "HISS": 4.83, "r²SCAN": 3.63}, "barrier_rests_on_an_extended_curve_in": "HSE06, DD-r²SCAN, HISS and r²SCAN", "Marcus's_barrier_eV": {"HSE06": 0.82, "DD-r²SCAN": 1.11, "HISS": 1.05, "r²SCAN": 0.48}, "emitted_light_eV": {"HSE06": 2.23, "DD-r²SCAN": 2.76, "HISS": 2.67, "r²SCAN": 1.67}, "its_width_at_0_K_eV": {"HSE06": 0.83, "DD-r²SCAN": 0.88, "HISS": 0.9, "r²SCAN": 0.8}, "absorbed_light_that_frees_the_carrier_eV": {"DD-r²SCAN": 6.66, "HISS": 6.59}, "doubts_on_the_cross_section": "An attractive centre often captures much faster through its hydrogen-like states.", "direct_multiphonon_cross_section_at_300_K_cm²": {"HSE06": 7.8e-19, "DD-r²SCAN": 6.1e-21, "HISS": 4.9e-20, "r²SCAN": 3.2e-16}, "its_range_among_the_hybrids_in_decades": 2.1, "in_HSE06": {"coupling_eV_per_u½Å": 0.065, "coupling_taken_at": "C_Si(-1)", "Sommerfeld_factor_at_300_K": 41.0, "coefficient_at_300_K_cm³_per_s": 9.1e-12, "cross_section_cm²": {"150 K": 1e-18, "450 K": 1.2e-18}, "its_activation_energy_near_300_K_eV": 0.01}}, "agreement_between_methods": {"the_level_lies": {"in the gap's upper half": "HSE06, DD-r²SCAN, HISS and r²SCAN"}, "the_lower_barrier_on_the_curves_is": {"the electron's": "HSE06, DD-r²SCAN, HISS and r²SCAN"}, "the_electron's_capture_is": {"not inverted": "HSE06 and r²SCAN", "inverted": "DD-r²SCAN and HISS"}, "the_hole's_capture_is": {"inverted": "HSE06, DD-r²SCAN, HISS and r²SCAN"}, "range_of_λ_among_the_hybrids_as_percent_of_its_mean": 10}, "atoms_in_HSE06": {"orbital_that_takes_the_carrier": "By Löwdin's projections at x = 0.5 and one k-point, which can make like atoms differ, it has 53% on C1 (mostly p), 7% on Si1 (mostly p) and 7% on N1 (mostly p), and 1% on the half of the atoms that is furthest from the defect.", "bonds_and_near_distances_that_change_most_Å_from_-1_to_-2": ["Si1–C1 2.522 → 1.947", "Si1–N4 1.743 → 1.899", "Si2–N2 1.776 → 1.708", "N3–C1 1.458 → 1.520", "N1–C1 1.441 → 1.502", "N2–C1 1.457 → 1.500"], "columns": "atom | place at x = 0, in Å from the defect's middle | move to x = 1, in Å | moments at x = 0 and 1, in μB | Bader charges likewise", "nearest_atoms": ["C1 | 0.00 0.00 0.00 | -0.15 0.09 0.37 | 0.51 0.00 | 1.07 0.44", "N1 | -1.22 -0.71 -0.28 | -0.02 0.00 0.01 | 0.07 0.00 | -1.92 -1.95", "N2 | 0.94 -0.52 0.99 | 0.09 -0.11 -0.04 | 0.05 0.00 | -1.94 -1.95", "N3 | 0.02 1.43 -0.30 | 0.03 0.03 0.02 | 0.05 0.00 | -1.94 -1.97", "Si1 | 0.21 -0.12 2.51 | -0.09 0.06 -0.22 | 0.04 0.00 | 3.18 3.16", "Si2 | 2.56 -1.23 0.95 | 0.05 -0.05 -0.01 | 0.02 0.00 | 3.17 3.17", "N4 | 1.06 -0.60 3.95 | -0.04 0.03 -0.07 | 0.01 0.00 | -2.40 -2.37"]}, "curves_in_HSE06": {"columns": "x | Q in u½Å | the cell's energy in eV above its own minimum, of C_Si(-1) | of C_Si(-2). Brackets mark a point that the curve leaves out, as one charge's electrons are changing their state there or before it, and a dash one that wasn't obtained.", "points": ["-1.01 | -2.33 | 2.604 | (4.553)", "-0.77 | -1.77 | 1.415 | 3.371", "-0.54 | -1.23 | 0.631 | 2.537", "-0.31 | -0.72 | 0.195 | 1.969", "0.00 | 0.00 | 0.000 | 1.393", "0.25 | 0.57 | 0.093 | 0.992", "0.50 | 1.15 | 0.361 | 0.574", "0.75 | 1.72 | 0.873 | 0.185", "1.00 | 2.30 | 1.750 | 0.000", "1.23 | 2.83 | 2.963 | 0.243", "1.36 | 3.12 | (3.719) | 0.627", "1.51 | 3.47 | – | 1.435", "1.65 | 3.80 | – | 2.643"]}, "host_crystal": {"primitive_cell_Å": ["0.0000 0.0000 -2.9061", "3.8027 -6.5865 0.0000", "-7.6055 0.0000 0.0000"], "supercell_matrix": [[0, 2, 1], [0, 1, -1], [-4, -1, 0]], "nearest_image_Å": 13.2, "means_over_directions_in_r²SCAN": {"optical_permittivity": 4.02, "static_permittivity": 7.75, "mean_longitudinal_optical_phonon_meV": 130}, "masses_of_one_band_and_valley_in_HSE06": {"electron": {"density_of_states": 0.71, "harmonic_mean": 0.47}, "hole": {"density_of_states": 1.0, "harmonic_mean": 0.96}}}, "notes_on_the_results": {"notes_with_values_in_HSE06_unless_they_name_another_method": ["C_Si(-1) is never the lowest charge (a negative U), by at least 0.05 eV: 0 and -2 are equal at 4.24 eV from the valence band's edge."]}, "run_times": ["HSE06 relaxation and search for lower electronic states in our DFT code, 3 runs (168 atoms): 16 to 21 s each on one H100.", "HSE06 in our DFT code: both charges' relaxations, the points of both curves, and the searches for lower electronic states (168 atoms): 118 s on one H100.", "HSE06 relaxation of the perfect supercell, and band edges in the primitive cell, in our DFT code (168 atoms): 27 s on one H200.", "HSE06 electron–phonon couplings with the band edges in our DFT code (168 atoms): 105 s on one H100.", "DD-r²SCAN in our DFT code: both charges' relaxations, the points of both curves, and the searches for lower electronic states (168 atoms): 143 s on one H100.", "DD-r²SCAN relaxation of the perfect supercell, and band edges in the primitive cell, in our DFT code (168 atoms): 17 s on one H200.", "HISS in our DFT code: both charges' relaxations, the points of both curves, and the searches for lower electronic states (168 atoms): 164 s on one H100.", "HISS relaxation of the perfect supercell, and band edges in the primitive cell, in our DFT code (168 atoms): 37 s on one H200.", "r²SCAN in our DFT code: both charges' relaxations, the points of both curves, and the searches for lower electronic states (168 atoms): 498 s on 32 vCPUs (AMD EPYC 9755).", "r²SCAN relaxation of the perfect supercell, and band edges in the primitive cell, in our DFT code (168 atoms): 12 s on 32 vCPUs (AMD EPYC)."]}